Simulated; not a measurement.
{"formula": "Cd2Ge2As3P", "space_group": "C2", "property": "point defect", "of": {"defect": "O on P's site"}, "method": {"name": "r²SCAN+rVV10 supercell at one k-point, searched from several starting structures in PBEsol, corrected for its size, and set against HSE06's band edges", "program": "VASP 6.6.1, with our DFT code for the band edges and the permittivity, and pydefect 0.10.1 for the correction", "known_error": "Twenty donors' levels were 0.15 eV from measured ones on average, but the seven deeper than 0.1 eV were 0.4 off and the worst 1.4; formation energies were 0.5 eV off for Schottky and Frenkel pairs, nearly all in halides, and a like calculation of neutral oxygen vacancies was 0.8 eV off."}, "notes": ["Charges from +1 to −1 were calculated, in a supercell of 48 atoms whose images lie 10.9 Å apart. There, at one mean-value k-point, away from Γ, VASP relaxed nine defect structures with PBEsol, and then, with r²SCAN+rVV10, the best at each charge that the defect held. A relaxation stops, often at its first step in the second functional, once it is predicted to gain under 4 meV more in the first or 8 meV in the second, and that gain is counted. One that runs out of steps may have up to 50 meV left. The size correction (after Kumagai and Oba) uses a static permittivity of 13.7 to 14.2 by axis, from our DFT code's perturbation theory with r²SCAN. That functional gives this crystal a direct gap of only 0.45 eV, so the permittivity is a rough one, from a coarse k-mesh that avoids the points of high symmetry.", "O₂ is taken as no richer than at 1000 K and 1 bar, and all else is at 0 K.", "Only the nearest neighbours are listed, so longer bonds may be left out."], "caution": "The crystal's structure or ground state is in some doubt; see the notes after the results.", "values": {"host_band_gap_eV": 0.82, "stable_charges": [1, -1], "transition_levels": [{"charges": "+1/-1", "above_valence_band_eV": 0.51, "below_conduction_band_eV": 0.31}], "formation_energy_with_fermi_level_at_valence_band_top_eV": {"+1": 1.47, "0": 2.19, "-1": 2.49}, "formation_energy_with_fermi_level_in_mid_gap_eV": 1.88, "growth_for_these_energies": {"favours_the_defect": "most", "chemical_potentials_from_elements_at_0_K_eV": {"O": -3.31, "P": -0.26}, "in_equilibrium_with": ["elemental Ge", "solid CdGeAs₂ from the Materials Project", "solid Cd₃As₂ from the Materials Project", "solid Cd₂P₂O₇ from the Materials Project"]}, "capture_of_a_carrier": {"charge_before": 0, "captures": "electron", "zero_phonon_line_eV": 0.51, "relaxation_energy_eV": 0.66, "mean_phonon_energy_meV": 7, "huang_rhys_factor": 93.2, "classical_barrier_to_nonradiative_capture_eV": 0.01, "emission_peak_if_radiative_eV": null, "emission_width_at_300_K_eV": null}}, "structure": {"cell": {"a": 12.538, "b": 5.921, "c": 5.879, "beta": 117.47}, "sites": [["Cd", "4c", 0.1205, 0, 0.8608], ["Ge", "4c", 0.1236, 0.5125, 0.3781], ["As", "2a", 0, 0.2878, 0], ["As", "4c", 0.2505, 0.2608, 0.7244], ["P", "2b", 0, 0.7225, 0.5]], "relaxed_in": "r²SCAN+rVV10", "starting_structure": "a calculated one from the Open Quantum Materials Database"}, "ground_state": {"method": "r²SCAN+rVV10", "program": "our DFT code", "energy_above_hull_meV_per_atom": 2, "magnetic_order": "none"}, "notes_on_the_results": {"notes": ["Aligned by the mean electrostatic potential, HSE06's valence-band top lies 0.17 eV below r²SCAN+rVV10's, and its conduction-band bottom 0.20 eV above r²SCAN+rVV10's, whose gap is 0.44 eV with the supercell's settings. Unless it is said below, a deep level stays put while those edges move, so its depth changes by that edge's shift.", "The level (+1/−1) takes more than one electron at once (negative U), and there the charge 0 lies 0.21 eV higher.", "At a charge of +1, it has 2 Ge at 1.97 Å and 2 Cd at 2.58 to 2.61 Å, where P had 2 Ge at 2.34 Å and 2 Cd at 2.55 Å, and lies 0.3 Å off the site. At a charge of −1, it has 1 Ge at 1.80 Å and 2 Cd at 2.28 Å, where P had 2 Ge at 2.34 Å and 2 Cd at 2.55 Å (of which 1 Ge is now 2.84 Å away), and lies 0.8 Å off the site.", "These energies put the crystal 2 meV per atom above its competing phases of other formulas, which is within the functional's error, so it is taken as level with them, which narrows the chemical potentials' range or fixes them.", "At a charge of 0 the defect can capture an electron from the conduction-band bottom, which frees 0.51 eV. The atoms then move, by 7.7 amu^½ Å in mass-weighted distance, and give 0.66 eV to phonons, which is more than that, so it gives off no light. By the forces that set off that motion, the phonons' mean energy is 7 meV, and so the Huang–Rhys factor is 93. The two states' parabolas cross 0.01 eV up, which is the classical barrier to capture without light. Any error in HSE06's gap passes into these energies. This capture is at the level (0/−1), 0.30 eV above the valence-band top and 0.51 eV below the conduction-band bottom. That isn't among the levels above, since the state at a charge of 0 misses being stable by 0.21 eV where it comes nearest. In that state, with one unpaired electron and 42% of the atoms' spin on two Ge and two As, it has 2 Ge at 1.99 Å and 2 Cd at 2.47 Å, where P had 2 Ge at 2.34 Å and 2 Cd at 2.55 Å. Stiff modes rule the phonons' mean energy, so the Huang–Rhys factor is a lower bound. In our tests in GaN, this method's emission peaks were 0.15 to 0.9 eV too low.", "The remaining notes are on the crystal's structure and ground state.", "In r²SCAN+rVV10, a gap as narrow as this crystal's is often half the real one, or less."]}, "run_times": {"this_property": ["Our DFT code, r²SCAN single point, 2 runs (8 atoms): 12 s (48 k-points) and 16 s (200 k-points) on 4 vCPUs (Intel Xeon 6975P-C).", "Our DFT code, r²SCAN single point with band energies, 3 runs (8 atoms): from 11 s (135 k-points, bands at 5 k-points) to 31 s (135 k-points, bands at 172 k-points) on 4 vCPUs, summing to 60 s.", "Our DFT code, HSE06 single point with band energies (8 atoms, 75 k-points, bands at 2 k-points): 69 s on 16 vCPUs (AMD EPYC).", "Our DFT code, r²SCAN DFPT permittivity and Born charges with their ground state (8 atoms, 50 k-points): 1.9 min on 16 vCPUs (AMD EPYC).", "Our DFT code, r²SCAN DFPT Γ-point phonons with their ground state (8 atoms, 50 k-points): 13 min on 16 vCPUs (AMD EPYC).", "pydefect, finite-size charge corrections, 10 runs: 2 s each on 4 vCPUs, summing to 20 s.", "Its runs, timed or not, include those on the perfect crystal, and any on an element, but not those behind its hull of competing phases."]}}